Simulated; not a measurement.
{"material": "amorphous AlScO₃ on GaAs", "family": "amorphous insulators on silicon, germanium and other cubic channels", "design": {"channel": "GaAs", "host": "Al", "guest": "Sc", "share": 0.5, "nitrogen": 0}, "what": "one periodic stack of amorphous AlScO₃ and GaAs(001), with two interfaces", "formula": "Al29Ga48Sc29As40O99", "method": "A stack is periodic, with two abrupt interfaces on GaAs(001), and has no native oxide, interlayer, hydrogen or fixed charge. Both of the channel's faces end in Ga. The insulator has just enough extra anions to take the electrons of the faces' cut bonds. The insulator was melted and quenched between the faces by the learned potential PET-MAD, with every mass set to 25 u, under restraints that keep the channel whole, its back bonds free of anions, the anions apart and the film unpolarised. Then r²SCAN relaxed it for up to about eight steps at one k-point, with the channel's inner planes held, and lined up the two sides by the potentials at their atoms. The insulator's edges are medians over 6 cells of the glass alone, which PET-MAD quenched and r²SCAN relaxed. They are from PBE0 with 1/ε∞ of exact exchange, in one snapshot of PET-MAD's zero-point and 300 K vibrations. The channel's edges are HSE06's at r²SCAN's lattice, with the valence edge raised as spin–orbit coupling raises r²SCAN's. The code is our DFT code, but for the channel's lattice and spin–orbit shift and the glass's ε∞, which are VASP's.", "check_against_measurements": {"summary": "This method failed its check, against internal photoemission from one group on 12 channels and photoemission from seven groups on silicon. Between channels, a change in the insulator's conduction edge over the channel's valence edge was 0.68 eV off (root mean square), where 0.5 was allowed and predicting no change gives 0.70. A change of insulator was 0.69 eV off for electrons, against 0.64, and 0.87 for holes, against 0.92. Without silica, both were about twice as far off as predicting no change. Against internal photoemission, the conduction edges of insulators other than silica lay 0.5 eV too low on silicon, on average, and 0.5 eV too high on germanium. Barriers for holes were 0.7 eV too high on average, and Al₂O₃'s and HfO₂'s on silicon 0.9 to 2.3 eV too high. Nine of the alloy channels weren't compared, SiGe among them. The channel's gap, which the barrier for electrons subtracts, is unchecked, as are the density, the permittivity and the bonds.", "properties": {}}, "caveats": ["The potential feels no long-range field, and it sets where the ions near the interface end up, and so the interface's dipole. Melting eight pairs again in r²SCAN moved their mean barriers by up to 0.7 eV, and the standard errors leave that out.", "A stack has a gap if r²SCAN gives it over 0.3 eV at its one k-point. The others are averaged in, and the mean is unsound if they are the majority.", "By our own rule, a cell is partly crystallised if its cations' strongest Bragg peak is over half a perfect crystal's. Glassy ones have 0.15 to 0.4 of it, and some lie between.", "The hybrid's gaps of these glasses can miss those of real films by about 2 eV either way. Silica's is 9.9 eV against a measured 8.9 (Afanas'ev and Stesmans, 2000)."], "against_photoemission": "This very pair wasn't compared. In the check's Al₂O₃ on GaAs, the insulator's conduction edge over the channel's valence edge is 0.12 eV below one group's measured value, and the barrier for holes is 1.19 eV above what follows from that group's gap of the insulator. In the check's AlLaO₃ on GaAs, the insulator's conduction edge over the channel's valence edge is 0.48 eV above one group's measured value, and the barrier for holes is 0.13 eV below what follows from that group's gap of the insulator. This design may miss by another amount.", "this_stack": {"electron_barrier_ev": 2.31, "hole_barrier_ev": 2.992, "r2scan_gap_at_one_k_point_ev": 1.861}, "mean_of_all_stacks": {"electron_barrier_ev": 2.325, "hole_barrier_ev": 2.975, "percent_with_a_gap": 100.0}, "partly_crystallised": false, "strongest_bragg_peak_of_the_cations": 0.164, "mean_atom_of_the_channel_faces": {"bonds_to_insulator_anions": 2.0, "bonds_to_insulator_cations": 0.125, "bonds_along_the_face": 0.0, "share_with_under_four_bonds": 0.0}, "largest_force_left_ev_angstrom": 0.105, "quench_ps": 13.8, "structure_from_learned_potential": {"lattice_angstrom": [[11.336, 0.0, 0.0], [0.0, 11.336, 0.0], [0.0, 0.0, 31.647]], "sites_fractional": [["Ga", 0.9835, 0.9994, 0.4417], ["Ga", 0.2683, 0.28, 0.4544], ["Ga", 0.9807, 0.4819, 0.4555], ["Ga", 0.2535, 0.7749, 0.4514], ["Ga", 0.475, 0.9973, 0.4354], ["Ga", 0.7673, 0.2747, 0.4495], ["Ga", 0.4775, 0.4727, 0.4469], ["Ga", 0.7924, 0.7736, 0.4458], ["As", 0.1205, 0.3756, 0.4083], ["As", 0.3607, 0.1406, 0.4001], ["As", 0.1301, 0.8851, 0.4018], ["As", 0.3697, 0.6285, 0.4078], ["As", 0.621, 0.3701, 0.403], ["As", 0.8716, 0.1378, 0.4015], ["As", 0.6325, 0.8755, 0.4035], ["As", 0.887, 0.6236, 0.4034], ["Ga", 0.0054, 0.254, 0.3583], ["Ga", 0.2505, 0.0045, 0.3561], ["Ga", 0.0055, 0.7523, 0.3584], ["Ga", 0.2469, 0.5028, 0.3611], ["Ga", 0.4996, 0.2492, 0.3567], ["Ga", 0.7493, 0.0024, 0.3576], ["Ga", 0.501, 0.7483, 0.3602], ["Ga", 0.7509, 0.5025, 0.3596], ["As", 0.125, 0.125, 0.3134], ["As", 0.375, 0.375, 0.3134], ["As", 0.125, 0.625, 0.3134], ["As", 0.375, 0.875, 0.3134], ["As", 0.625, 0.125, 0.3134], ["As", 0.875, 0.375, 0.3134], ["As", 0.625, 0.625, 0.3134], ["As", 0.875, 0.875, 0.3134], ["Ga", 0.0, 0.0, 0.2687], ["Ga", 0.25, 0.25, 0.2687], ["Ga", 0.0, 0.5, 0.2687], ["Ga", 0.25, 0.75, 0.2687], ["Ga", 0.5, 0.0, 0.2687], ["Ga", 0.75, 0.25, 0.2687], ["Ga", 0.5, 0.5, 0.2687], ["Ga", 0.75, 0.75, 0.2687], ["As", 0.125, 0.375, 0.2239], ["As", 0.375, 0.125, 0.2239], ["As", 0.125, 0.875, 0.2239], ["As", 0.375, 0.625, 0.2239], ["As", 0.625, 0.375, 0.2239], ["As", 0.875, 0.125, 0.2239], ["As", 0.625, 0.875, 0.2239], ["As", 0.875, 0.625, 0.2239], ["Ga", 0.0, 0.25, 0.1791], ["Ga", 0.25, 0.0, 0.1791], ["Ga", 0.0, 0.75, 0.1791], ["Ga", 0.25, 0.5, 0.1791], ["Ga", 0.5, 0.25, 0.1791], ["Ga", 0.75, 0.0, 0.1791], ["Ga", 0.5, 0.75, 0.1791], ["Ga", 0.75, 0.5, 0.1791], ["As", 0.125, 0.125, 0.1343], ["As", 0.375, 0.375, 0.1343], ["As", 0.125, 0.625, 0.1343], ["As", 0.375, 0.875, 0.1343], ["As", 0.625, 0.125, 0.1343], ["As", 0.875, 0.375, 0.1343], ["As", 0.625, 0.625, 0.1343], ["As", 0.875, 0.875, 0.1343], ["Ga", 0.0047, 0.9999, 0.0878], ["Ga", 0.2546, 0.2431, 0.087], ["Ga", 0.0049, 0.4981, 0.0903], ["Ga", 0.2529, 0.7462, 0.0879], ["Ga", 0.4982, 0.0051, 0.0885], ["Ga", 0.752, 0.2474, 0.0851], ["Ga", 0.5089, 0.4951, 0.0872], ["Ga", 0.7578, 0.7438, 0.0888], ["As", 0.1344, 0.3802, 0.0453], ["As", 0.378, 0.1194, 0.0367], ["As", 0.1296, 0.8722, 0.0419], ["As", 0.3901, 0.6275, 0.0422], ["As", 0.6383, 0.381, 0.0375], ["As", 0.8902, 0.1247, 0.0386], ["As", 0.6446, 0.8903, 0.0479], ["As", 0.8903, 0.6202, 0.0432], ["Ga", 0.0036, 0.2787, 0.9967], ["Ga", 0.2725, 0.9608, 0.9926], ["Ga", 0.9989, 0.7561, 0.9949], ["Ga", 0.2771, 0.485, 0.0001], ["Ga", 0.4965, 0.2673, 0.9947], ["Ga", 0.787, 0.9753, 0.9947], ["Ga", 0.5142, 0.7785, 0.0058], ["Ga", 0.7939, 0.4939, 0.9904], ["O", 0.4725, 0.3348, 0.656], ["O", 0.9099, 0.9637, 0.7337], ["Sc", 0.1319, 0.1165, 0.9068], ["Sc", 0.3156, 0.3748, 0.9157], ["O", 0.1932, 0.7425, 0.8729], ["O", 0.8461, 0.2847, 0.7905], ["O", 0.7052, 0.2838, 0.6935], ["O", 0.2564, 0.1233, 0.7506], ["Al", 0.1052, 0.626, 0.5381], ["O", 0.5545, 0.6615, 0.6619], ["O", 0.3316, 0.4601, 0.7449], ["O", 0.6733, 0.0797, 0.7695], ["O", 0.113, 0.5149, 0.6789], ["O", 0.9484, 0.4202, 0.8676], ["Sc", 0.5938, 0.0562, 0.9123], ["O", 0.8785, 0.4278, 0.698], ["Al", 0.0649, 0.0013, 0.8257], ["Sc", 0.2445, 0.8445, 0.6634], ["O", 0.8829, 0.3673, 0.9708], ["Al", 0.5894, 0.301, 0.8962], ["O", 0.1981, 0.9667, 0.9393], ["O", 0.0525, 0.1125, 0.7815], ["Sc", 0.4206, 0.5554, 0.5393], ["Sc", 0.3435, 0.3291, 0.6989], ["Sc", 0.225, 0.5882, 0.7209], ["O", 0.0681, 0.5431, 0.5889], ["Sc", 0.4568, 0.7964, 0.9188], ["O", 0.3751, 0.8267, 0.62], ["Sc", 0.0127, 0.88, 0.5242], ["O", 0.6359, 0.9045, 0.511], ["O", 0.7601, 0.7057, 0.4976], ["Sc", 0.8589, 0.2536, 0.6643], ["O", 0.6843, 0.5733, 0.8419], ["O", 0.9542, 0.1424, 0.8838], ["Sc", 0.706, 0.7485, 0.8379], ["Sc", 0.7926, 0.9695, 0.6111], ["O", 0.5633, 0.4633, 0.7205], ["Al", 0.468, 0.879, 0.8338], ["O", 0.2237, 0.3772, 0.6001], ["O", 0.3454, 0.5227, 0.6697], ["Al", 0.405, 0.0873, 0.7531], ["O", 0.4423, 0.5155, 0.8113], ["Al", 0.503, 0.4991, 0.653], ["O", 0.0837, 0.7356, 0.9459], ["O", 0.0721, 0.2392, 0.9461], ["O", 0.5065, 0.0763, 0.4843], ["O", 0.5847, 0.0921, 0.6533], ["O", 0.754, 0.4173, 0.5571], ["O", 0.6032, 0.7725, 0.9532], ["Sc", 0.724, 0.5322, 0.5093], ["O", 0.2007, 0.6216, 0.7854], ["Al", 0.8646, 0.6454, 0.7522], ["O", 0.6433, 0.1124, 0.5648], ["O", 0.197, 0.0891, 0.8405], ["O", 0.5555, 0.5251, 0.4959], ["Sc", 0.8671, 0.116, 0.7709], ["O", 0.6354, 0.8813, 0.5972], ["O", 0.4586, 0.9545, 0.884], ["O", 0.5976, 0.8838, 0.8022], ["O", 0.3631, 0.395, 0.4776], ["Sc", 0.5111, 0.5654, 0.8647], ["Sc", 0.8123, 0.4355, 0.8339], ["O", 0.1117, 0.9497, 0.6857], ["O", 0.9203, 0.8573, 0.641], ["Sc", 0.8562, 0.9909, 0.8832], ["Al", 0.6232, 0.7017, 0.7094], ["Sc", 0.5168, 0.0375, 0.6019], ["O", 0.1466, 0.733, 0.6325], ["O", 0.9696, 0.7462, 0.7278], ["Al", 0.0674, 0.1697, 0.5238], ["Al", 0.7127, 0.449, 0.7014], ["O", 0.172, 0.9388, 0.5544], ["O", 0.9022, 0.9781, 0.8161], ["O", 0.5299, 0.1891, 0.8607], ["Al", 0.2395, 0.2276, 0.615], ["O", 0.8273, 0.4215, 0.469], ["Al", 0.1847, 0.1993, 0.7952], ["Sc", 0.7913, 0.2397, 0.5581], ["O", 0.3586, 0.1394, 0.597], ["O", 0.463, 0.2028, 0.7228], ["O", 0.7855, 0.8074, 0.8896], ["Sc", 0.7677, 0.5349, 0.605], ["Al", 0.3979, 0.803, 0.7507], ["Al", 0.9378, 0.8594, 0.7772], ["O", 0.2081, 0.1924, 0.4985], ["Sc", 0.1123, 0.1108, 0.7132], ["O", 0.4849, 0.4121, 0.896], ["O", 0.9044, 0.5181, 0.7796], ["O", 0.1344, 0.1784, 0.5753], ["O", 0.7419, 0.6048, 0.7206], ["Al", 0.7273, 0.8045, 0.5429], ["Al", 0.9939, 0.728, 0.6163], ["Sc", 0.9074, 0.3038, 0.9079], ["O", 0.443, 0.0616, 0.8082], ["Al", 0.6019, 0.0901, 0.8204], ["O", 0.7463, 0.0198, 0.9407], ["O", 0.0899, 0.8586, 0.7987], ["Al", 0.3653, 0.1602, 0.8511], ["Sc", 0.9636, 0.3674, 0.7559], ["Sc", 0.2292, 0.5444, 0.6211], ["Sc", 0.0545, 0.3783, 0.5724], ["Al", 0.7576, 0.7445, 0.9405], ["O", 0.3846, 0.6434, 0.9107], ["Al", 0.6379, 0.0688, 0.5117], ["O", 0.8452, 0.9048, 0.5558], ["O", 0.2148, 0.2189, 0.6703], ["O", 0.243, 0.4868, 0.869], ["O", 0.2581, 0.6195, 0.5582], ["O", 0.4582, 0.9448, 0.7357], ["Al", 0.1264, 0.8454, 0.9113], ["Sc", 0.2622, 0.4484, 0.8084], ["Al", 0.1995, 0.7535, 0.8151], ["O", 0.6967, 0.0433, 0.8606], ["Sc", 0.5339, 0.7326, 0.606], ["O", 0.4696, 0.5476, 0.5971], ["Sc", 0.2866, 0.8066, 0.564], ["O", 0.0441, 0.9415, 0.88], ["Sc", 0.2824, 0.0761, 0.5448], ["O", 0.1295, 0.3413, 0.7767], ["O", 0.5656, 0.2133, 0.9432], ["O", 0.0199, 0.0462, 0.4968], ["Al", 0.6195, 0.94, 0.7501], ["O", 0.39, 0.8704, 0.4654], ["O", 0.6668, 0.471, 0.6471], ["O", 0.8565, 0.8304, 0.975], ["O", 0.7349, 0.328, 0.8824], ["O", 0.5005, 0.6842, 0.7471], ["O", 0.9133, 0.8676, 0.4658], ["O", 0.4553, 0.7342, 0.5384], ["O", 0.7404, 0.1801, 0.4962], ["O", 0.9549, 0.2698, 0.5331], ["O", 0.3146, 0.2728, 0.8166], ["O", 0.344, 0.8224, 0.8034], ["O", 0.2869, 0.7596, 0.7153], ["Al", 0.2327, 0.6087, 0.9046], ["O", 0.4072, 0.952, 0.5496], ["O", 0.6738, 0.8449, 0.7133], ["O", 0.6951, 0.666, 0.5713], ["Al", 0.566, 0.2241, 0.6806], ["O", 0.8393, 0.1428, 0.6133], ["O", 0.3747, 0.3652, 0.9772], ["Al", 0.4825, 0.8709, 0.5112], ["O", 0.2134, 0.5102, 0.9478], ["O", 0.2993, 0.2031, 0.9006], ["Al", 0.9714, 0.8738, 0.694], ["O", 0.0066, 0.7358, 0.5605], ["O", 0.0488, 0.5092, 0.5072], ["O", 0.9359, 0.3739, 0.6218], ["O", 0.7698, 0.5939, 0.9472], ["Al", 0.9728, 0.4915, 0.6586], ["O", 0.1624, 0.75, 0.5], ["O", 0.9004, 0.6168, 0.6378], ["O", 0.9574, 0.2021, 0.7127], ["O", 0.3973, 0.8642, 0.9757], ["O", 0.8295, 0.7536, 0.791], ["Al", 0.473, 0.5282, 0.758], ["O", 0.5292, 0.7492, 0.8599]]}, "structure_after_r2scan": {"lattice_angstrom": [[11.336, 0.0, 0.0], [0.0, 11.336, 0.0], [0.0, 0.0, 31.647]], "sites_fractional": [["Ga", 0.9757, 0.9945, 0.4459], ["Ga", 0.2601, 0.2744, 0.4562], ["Ga", 0.9725, 0.4862, 0.4506], ["Ga", 0.2474, 0.7748, 0.4531], ["Ga", 0.4686, 0.9891, 0.4362], ["Ga", 0.763, 0.2637, 0.4494], ["Ga", 0.4723, 0.4681, 0.4489], ["Ga", 0.7892, 0.7658, 0.448], ["As", 0.1168, 0.3727, 0.4085], ["As", 0.3577, 0.137, 0.402], ["As", 0.1231, 0.8841, 0.4037], ["As", 0.3655, 0.6258, 0.4095], ["As", 0.6166, 0.3669, 0.4042], ["As", 0.8701, 0.1312, 0.4023], ["As", 0.6292, 0.8711, 0.4055], ["As", 0.8774, 0.6234, 0.401], ["Ga", 0.0033, 0.2511, 0.3586], ["Ga", 0.2468, 0.0013, 0.357], ["Ga", 0.0031, 0.7516, 0.3582], ["Ga", 0.2454, 0.4999, 0.3614], ["Ga", 0.4965, 0.2465, 0.3574], ["Ga", 0.7459, 0.9983, 0.3582], ["Ga", 0.4978, 0.7449, 0.3608], ["Ga", 0.7447, 0.4976, 0.359], ["As", 0.125, 0.125, 0.3134], ["As", 0.375, 0.375, 0.3134], ["As", 0.125, 0.625, 0.3134], ["As", 0.375, 0.875, 0.3134], ["As", 0.625, 0.125, 0.3134], ["As", 0.875, 0.375, 0.3134], ["As", 0.625, 0.625, 0.3134], ["As", 0.875, 0.875, 0.3134], ["Ga", 0.0, 0.0, 0.2687], ["Ga", 0.25, 0.25, 0.2687], ["Ga", 0.0, 0.5, 0.2687], ["Ga", 0.25, 0.75, 0.2687], ["Ga", 0.5, 0.0, 0.2687], ["Ga", 0.75, 0.25, 0.2687], ["Ga", 0.5, 0.5, 0.2687], ["Ga", 0.75, 0.75, 0.2687], ["As", 0.125, 0.375, 0.2239], ["As", 0.375, 0.125, 0.2239], ["As", 0.125, 0.875, 0.2239], ["As", 0.375, 0.625, 0.2239], ["As", 0.625, 0.375, 0.2239], ["As", 0.875, 0.125, 0.2239], ["As", 0.625, 0.875, 0.2239], ["As", 0.875, 0.625, 0.2239], ["Ga", 0.0, 0.25, 0.1791], ["Ga", 0.25, 0.0, 0.1791], ["Ga", 0.0, 0.75, 0.1791], ["Ga", 0.25, 0.5, 0.1791], ["Ga", 0.5, 0.25, 0.1791], ["Ga", 0.75, 0.0, 0.1791], ["Ga", 0.5, 0.75, 0.1791], ["Ga", 0.75, 0.5, 0.1791], ["As", 0.125, 0.125, 0.1343], ["As", 0.375, 0.375, 0.1343], ["As", 0.125, 0.625, 0.1343], ["As", 0.375, 0.875, 0.1343], ["As", 0.625, 0.125, 0.1343], ["As", 0.875, 0.375, 0.1343], ["As", 0.625, 0.625, 0.1343], ["As", 0.875, 0.875, 0.1343], ["Ga", 0.0022, 0.0003, 0.0883], ["Ga", 0.2533, 0.243, 0.088], ["Ga", 0.0032, 0.4986, 0.0913], ["Ga", 0.2507, 0.7472, 0.0885], ["Ga", 0.4965, 0.006, 0.089], ["Ga", 0.7503, 0.2472, 0.0855], ["Ga", 0.5059, 0.4966, 0.0881], ["Ga", 0.7572, 0.7437, 0.0896], ["As", 0.128, 0.3767, 0.0478], ["As", 0.3718, 0.1182, 0.0383], ["As", 0.1211, 0.8681, 0.0433], ["As", 0.3838, 0.6269, 0.0438], ["As", 0.6305, 0.3795, 0.0395], ["As", 0.8848, 0.1226, 0.0398], ["As", 0.6401, 0.887, 0.0498], ["As", 0.8846, 0.6175, 0.0447], ["Ga", 0.9942, 0.2797, 0.9991], ["Ga", 0.2621, 0.9607, 0.9954], ["Ga", 0.9909, 0.7495, 0.9959], ["Ga", 0.2667, 0.4846, 0.0037], ["Ga", 0.4843, 0.2694, 0.9973], ["Ga", 0.7787, 0.971, 0.9974], ["Ga", 0.506, 0.7774, 0.0083], ["Ga", 0.7808, 0.4909, 0.9938], ["O", 0.4368, 0.3485, 0.6617], ["O", 0.8995, 0.9644, 0.7378], ["Sc", 0.1155, 0.1166, 0.9106], ["Sc", 0.2947, 0.3774, 0.9192], ["O", 0.18, 0.7485, 0.876], ["O", 0.826, 0.2923, 0.7947], ["O", 0.6653, 0.2953, 0.7023], ["O", 0.2222, 0.1109, 0.7588], ["Al", 0.098, 0.6205, 0.5379], ["O", 0.5279, 0.6734, 0.6663], ["O", 0.2956, 0.4721, 0.7476], ["O", 0.6506, 0.0866, 0.7739], ["O", 0.0668, 0.4819, 0.7019], ["O", 0.9299, 0.4213, 0.8716], ["Sc", 0.5746, 0.0584, 0.9168], ["O", 0.838, 0.4272, 0.7033], ["Al", 0.0366, 0.0059, 0.8315], ["Sc", 0.218, 0.8323, 0.6652], ["O", 0.869, 0.364, 0.975], ["Al", 0.5716, 0.3044, 0.8992], ["O", 0.1826, 0.9661, 0.9431], ["O", 0.0218, 0.1181, 0.7883], ["Sc", 0.4248, 0.5692, 0.541], ["Sc", 0.292, 0.3509, 0.6979], ["Sc", 0.1811, 0.6009, 0.7251], ["O", 0.0751, 0.5224, 0.5836], ["Sc", 0.44, 0.796, 0.9226], ["O", 0.3361, 0.8033, 0.6188], ["Sc", 0.0075, 0.8769, 0.5285], ["O", 0.6362, 0.8992, 0.5179], ["O", 0.7588, 0.6897, 0.4997], ["Sc", 0.8181, 0.2506, 0.6722], ["O", 0.658, 0.5748, 0.8466], ["O", 0.9332, 0.1405, 0.8894], ["Sc", 0.6797, 0.7492, 0.8414], ["Sc", 0.7799, 0.96, 0.6157], ["O", 0.5277, 0.4851, 0.7206], ["Al", 0.441, 0.8837, 0.8383], ["O", 0.2073, 0.3677, 0.6207], ["O", 0.312, 0.5375, 0.6736], ["Al", 0.3737, 0.0965, 0.7583], ["O", 0.4151, 0.5176, 0.8132], ["Al", 0.4759, 0.5106, 0.6601], ["O", 0.0833, 0.7278, 0.9478], ["O", 0.062, 0.2449, 0.9486], ["O", 0.5037, 0.0506, 0.4888], ["O", 0.5583, 0.1143, 0.6603], ["O", 0.7424, 0.4177, 0.5601], ["O", 0.5901, 0.7699, 0.9561], ["Sc", 0.7276, 0.5123, 0.5067], ["O", 0.1725, 0.6286, 0.7899], ["Al", 0.8392, 0.6482, 0.757], ["O", 0.6334, 0.1162, 0.5667], ["O", 0.1669, 0.0933, 0.8464], ["O", 0.554, 0.5181, 0.498], ["Sc", 0.8419, 0.1252, 0.7762], ["O", 0.6113, 0.8992, 0.6127], ["O", 0.4404, 0.9562, 0.8889], ["O", 0.5728, 0.8995, 0.8083], ["O", 0.3598, 0.3853, 0.4781], ["Sc", 0.4829, 0.5665, 0.867], ["Sc", 0.7932, 0.4378, 0.8378], ["O", 0.0912, 0.9423, 0.6879], ["O", 0.9024, 0.8447, 0.6463], ["Sc", 0.8339, 0.9898, 0.888], ["Al", 0.5965, 0.7092, 0.7146], ["Sc", 0.5093, 0.0532, 0.608], ["O", 0.1187, 0.697, 0.6489], ["O", 0.95, 0.7413, 0.7328], ["Al", 0.0578, 0.1705, 0.5273], ["Al", 0.6801, 0.4574, 0.7057], ["O", 0.1616, 0.9451, 0.5572], ["O", 0.8756, 0.9799, 0.8211], ["O", 0.5123, 0.1919, 0.8644], ["Al", 0.2225, 0.2129, 0.6247], ["O", 0.8274, 0.4083, 0.4681], ["Al", 0.1576, 0.2007, 0.8012], ["Sc", 0.7795, 0.237, 0.5629], ["O", 0.3432, 0.1351, 0.6046], ["O", 0.4181, 0.2184, 0.7288], ["O", 0.7638, 0.8058, 0.8925], ["Sc", 0.7427, 0.5382, 0.6079], ["Al", 0.3706, 0.8146, 0.7543], ["Al", 0.9145, 0.8632, 0.7826], ["O", 0.1987, 0.192, 0.5023], ["Sc", 0.0801, 0.0996, 0.7205], ["O", 0.4649, 0.4134, 0.899], ["O", 0.8798, 0.5223, 0.7843], ["O", 0.1265, 0.1801, 0.58], ["O", 0.7148, 0.6108, 0.7257], ["Al", 0.7274, 0.7898, 0.542], ["Al", 0.9806, 0.7197, 0.6225], ["Sc", 0.8894, 0.304, 0.9113], ["O", 0.4164, 0.0675, 0.8133], ["Al", 0.579, 0.0843, 0.825], ["O", 0.7275, 0.0174, 0.9453], ["O", 0.065, 0.8641, 0.804], ["Al", 0.3496, 0.1687, 0.8549], ["Sc", 0.9455, 0.3768, 0.7581], ["Sc", 0.236, 0.5462, 0.6169], ["Sc", 0.0432, 0.3568, 0.5879], ["Al", 0.7435, 0.7426, 0.9432], ["O", 0.3629, 0.6455, 0.918], ["Al", 0.6382, 0.0629, 0.5149], ["O", 0.8377, 0.8881, 0.5615], ["O", 0.1849, 0.2, 0.6782], ["O", 0.2249, 0.4947, 0.874], ["O", 0.2549, 0.6169, 0.5537], ["O", 0.4337, 0.9555, 0.7404], ["Al", 0.1127, 0.847, 0.914], ["Sc", 0.2339, 0.453, 0.8123], ["Al", 0.1765, 0.7602, 0.8191], ["O", 0.6761, 0.046, 0.8659], ["Sc", 0.5139, 0.7487, 0.6108], ["O", 0.4378, 0.5521, 0.6022], ["Sc", 0.2764, 0.8085, 0.5587], ["O", 0.0208, 0.9397, 0.8856], ["Sc", 0.2735, 0.0799, 0.55], ["O", 0.1036, 0.3426, 0.784], ["O", 0.5522, 0.217, 0.9466], ["O", 0.006, 0.0462, 0.5012], ["Al", 0.5933, 0.949, 0.7545], ["O", 0.3819, 0.8686, 0.4682], ["O", 0.6401, 0.479, 0.6503], ["O", 0.8501, 0.8281, 0.9762], ["O", 0.7175, 0.3311, 0.8867], ["O", 0.4733, 0.696, 0.7522], ["O", 0.903, 0.864, 0.4705], ["O", 0.4519, 0.7442, 0.5404], ["O", 0.7352, 0.1765, 0.4986], ["O", 0.9463, 0.268, 0.5416], ["O", 0.2892, 0.2763, 0.8212], ["O", 0.3189, 0.8303, 0.8073], ["O", 0.2603, 0.7687, 0.7201], ["Al", 0.2083, 0.6147, 0.9115], ["O", 0.3986, 0.9561, 0.5547], ["O", 0.6507, 0.8507, 0.7196], ["O", 0.6757, 0.6794, 0.5782], ["Al", 0.5249, 0.2403, 0.6889], ["O", 0.8168, 0.1376, 0.6194], ["O", 0.3628, 0.3665, 0.9806], ["Al", 0.4783, 0.8874, 0.5136], ["O", 0.1944, 0.5078, 0.9531], ["O", 0.2842, 0.2037, 0.9048], ["Al", 0.9543, 0.8671, 0.699], ["O", 0.0213, 0.736, 0.5685], ["O", 0.0241, 0.5419, 0.4997], ["O", 0.9197, 0.3622, 0.6321], ["O", 0.7598, 0.5936, 0.9516], ["Al", 0.9456, 0.481, 0.6685], ["O", 0.1572, 0.7609, 0.5028], ["O", 0.8903, 0.6, 0.6378], ["O", 0.9241, 0.2011, 0.7183], ["O", 0.39, 0.8684, 0.9803], ["O", 0.8047, 0.7578, 0.795], ["Al", 0.4361, 0.5399, 0.7598], ["O", 0.5016, 0.7503, 0.8623]]}, "definitions": "The barrier for holes is the channel's valence edge less the insulator's, and that for electrons is the insulator's conduction edge less the channel's. By our own rule, the glass's valence edge passes over one filled level for every 20 anions, which in oxides usually puts it 0.2 to 0.7 eV under the highest, and with nitrogen can put it further. Its conduction edge passes over up to as many empty levels that are spread over fewer than ten atoms.", "run_times": ["r²SCAN and HSE06 on the channel's crystal in our DFT code (8 atoms): 46 s on 16 vCPUs (Intel Xeon).", "melt, quench and vibrations of the glass with PET-MAD, 6 runs (115 atoms): 2,733 to 3,621 s each on 4 vCPUs (AMD EPYC).", "r²SCAN relaxation of the glass in our DFT code, 6 runs (115 atoms): 91 to 997 s each on 16 vCPUs (AMD EPYC, Intel Xeon).", "levels of the glass in our DFT code, once with HSE06 and twice with dielectric-dependent PBE0, 6 runs (115 atoms): 231 to 349 s each on 16 vCPUs (AMD EPYC, Intel Xeon).", "melt and quench of the insulator on the channel with PET-MAD, 10 runs (245 atoms): 588 to 1,411 s each on 16 vCPUs (AMD EPYC, Intel Xeon).", "r²SCAN relaxation of the stack in our DFT code, 10 runs (245 atoms): 208 to 776 s each on 16 vCPUs (AMD EPYC, Intel Xeon)."]}